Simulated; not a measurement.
{"film": "amorphous In–Ga–Zn oxide (In:Ga:Zn = 4:1:1)", "defect": "one H in an oxygen vacancy", "series": "Single H atoms in oxygen vacancies in amorphous In–Ga–Zn oxide (In:Ga:Zn = 4:1:1), from site to site", "method": "Plane-wave PAW DFT in our DFT code, at the one k-point (¼, ¼, ¼) and at the film's own fixed lattice. r²SCAN found the structures, with the middle of a smooth cutoff at 330 eV in the searches and then at 540 eV. HSE06, DD-PBE0 and HISS are single points at those structures, at 510 eV. DD-PBE0 has 1/ε∞ = 0.257 of exact exchange, by the film's calculated ε∞, and HISS is a double range-separated hybrid. An even number of electrons was relaxed without spin, and then tested for a lower magnetic state in r²SCAN, but in the hybrids only at saddles with a narrow gap. \"HSE06, relaxed\" is no single point, but has each structure converged again in HSE06. At each charge DFT relaxed starting structures about the site, and for a full shell that stayed there a learned potential proposed more. The lowest form at the site was taken, which needn't be the lowest in the cell. Where hops were searched, it then settled, step by step, into any lower minimum that it reaches with its electrons kept, either over less than 0.2 eV or, if that minimum is no hop away, by a way no higher than its lowest hop. Values are for the settled form unless they say otherwise. Only forms with the H on metal were searched, and a hydroxyl beside trapped electrons may lie lower. Further electrons count as the defect's if a metal within 4.2 Å of the H has a good share of them, so their trap may be a new bond beside it. Some starts at −1 moved metals or an O by 1 to 3 Å to make room for one, and how fast such a form arises is unknown. The learned potential followed up only the first round of those starts, and only where that gave a new or lower form. A formation energy has the Fermi level at the conduction edge, counts O from ½O₂ and H from ½H₂ at rest, and has Kumagai and Oba's correction for a charge's images. A level (q/q′) is the Fermi level at which those charges tie. Levels are counted from the same method's conduction edge in the perfect cell, with its atoms at rest, so a negative one is in the gap and a positive one in the band. That edge is at Γ, from a 2×2×2 mesh. Electrons that spread over more than a quarter of the atoms are the band's, and give no value. Atoms' shares and charges, lengths and harmonic wavenumbers are r²SCAN's. A free energy adds the ideal gas and three modes for each atom that comes or goes, and no other change in the film's vibrations or edges. To see whether the glass itself had relaxed, each full shell's form was undone, with any missing O put back in the best of up to 25 holes. A form one hop away wasn't, and may include such a gain. It's the end of one of the lowest few hops, and others may end lower. In, Ga and Zn count as bonded to O within 2.65, 2.35 and 2.5 Å, and to H within 2.45, 2.2 and 2.25. A bond to O is broken or made if it passes that by 0.15 Å on both sides. Coordinates are in Å from the O, the vacant site, the H or the middle of two H.", "film's_making": "The film is modelled by 7 cubic, periodic and stoichiometric cells of 174 atoms, with no surface and no hydrogen of their own. A learned potential cooled each from a melt, at 10 K/ps from 1,900 to 700 K, at no pressure. 1 more of this film's cells was dropped for beginning to crystallise. r²SCAN relaxed the cells to zero pressure, though a cube keeps a shear stress of about 1 GPa, and aged them: it put a vacancy (neutral, and +2) or a proton at each O, or a hydride beside each metal atom, relaxed, undid that and relaxed again, and kept any form that was over 0.04 eV lower with no O–O or metal–metal bond. A wider search can still find lower ones. A sputtered or ALD film isn't made so, and its structure may differ.", "known_errors": "At 34 sites r²SCAN's search was repeated with twice the effort and another seed. Of their 60 forms, 49 kept their energy within 0.05 eV. Seven came out lower, by up to 0.4 eV (about 30% of r²SCAN's gap), and four higher, by up to 0.75. Forms in five compositions were relaxed again in cells eight times as large, in r²SCAN at the lower cutoff and with no new search. Some bare vacancies then gave their electrons to the band, and fell by 0.4 to 1.5 eV (30% of r²SCAN's gap or more), so the small cell can hold forms that a film wouldn't. They were all three neutral ones whose filled level lay within 0.3 eV of the conduction edge, three of 13 from there to 0.7, and seven of nine at +1 within 0.6, but none of 13 deeper forms. With electrons kept at the defect, 39 levels moved by 0.05 eV (root mean square; 4% of that gap), and 81 formation energies by 0.06, but 20 others, in which more than five atoms move over 0.5 Å, by 0.18 (15%). At the same structures, 16 r²SCAN levels differed in VASP by 0.04 eV, and 40 formation energies by 0.07 (root mean squares; 3 and 5% of the gap). From each method's conduction edge, 29 levels lay on average 0.57 eV higher in r²SCAN than in the RPA with G₀W₀'s edge, and 0.40 higher in HSE06 (19 and 14% of G₀W₀'s gap). DD-PBE0's and HISS's differed from the RPA's by 2 and 5% of it (root mean squares), though their gaps are 17% wider. Those tests were made before starts that rearrange the film were added at −1. With about twice the starts, that form's energy then stayed within 0.05 eV at 11 of 16 sites, fell at two, by up to 0.7 eV (about half of r²SCAN's gap), and rose at three, by up to 0.5. In cells eight times as large, 20 forms with two electrons trapped beside one H were relaxed again too. Five of the nine whose filled level lay over r²SCAN's conduction edge or within 0.3 eV of it gave them to the band, but none of 11 deeper ones. With their electrons kept, their levels moved by 0.05 eV (root mean square; 3% of r²SCAN's gap). ", "lab_check": "We found no measured thermodynamic level or formation energy of this defect in an amorphous film, so those and their trends with composition are unchecked. In crystalline ZnO, r²SCAN makes H on an O site a shallow donor, as is observed. Five of hydrogen's harmonic wavenumbers in crystalline ZnO and In₂O₃ were 5.3% from measured ones in r²SCAN (root mean square, with the stretches' anharmonicity taken out), which just misses our bar of 5%. This defect's two were 8% low and 5% high. HSE06's gap of amorphous InGaZnO₄ is 21% under measured ones, and DD-PBE0's and HISS's are 8 to 9% over.", "cell": {"atoms": "In48 Ga12 Zn12 O102", "side_Å": 13.24, "film's_density_g/cm³": 6.37}, "site": "cell 7, site 169 (In4), an O that was chosen at random, apart from its cell's others", "that_O_in_the_perfect_film": {"its_metals_(and_how_many_O_each_has)": "In at 2.13 Å (6 O), In at 2.18 Å (6 O), In at 2.26 Å (5 O), In at 2.32 Å (6 O)", "Bader_charge_e": -1.3, "electron's_potential_energy_over_the_mean_at_O_eV": -0.04, "atoms_within_3.5_Å_xyz": "O 0.00 0.00 0.00; In -1.75 1.06 -0.60; In -0.93 -0.52 1.90; In -0.07 -1.56 -1.64; In 2.14 0.66 -0.61; O -2.11 -0.85 -1.61; O 1.63 -0.59 -2.25; O 2.63 0.30 1.37; O -2.83 0.15 0.96; O -0.59 1.50 2.64; O 1.46 2.75 0.82; O 0.62 -1.55 2.78; O 0.60 -3.17 -0.40; Ga -0.24 2.90 1.48; O -1.16 2.04 -2.41; O -1.95 -2.58 1.06; O -1.76 2.99 0.37"}, "cell's_gap_eV": {"r²SCAN": 1.05, "HSE06": 2.12, "DD-PBE0": 2.87, "HISS": 3.0, "HSE06, relaxed": 2.22}, "calculated_static_permittivity_in_the_correction": 14.0, "charges": [{"charge": "+1", "starting_structures": "28", "hydrogen_is": "H on metal", "hydrogen": [{"nearest_O_Å": 2.732, "its_metals": "In at 1.94 Å (5 O), In at 2.01 Å (5 O)", "Bader_charge_e": -0.48}], "from_the_chosen_site_Å": 0.41, "film's_change": {"furthest_move": "In by 0.33 Å"}, "atoms_within_3.5_Å_xyz": "H 0.00 0.00 0.00; In -1.53 0.86 -0.82; In -0.83 -0.68 1.70; O -1.75 -1.05 -1.82; O -0.43 1.33 2.40; O -2.70 -0.05 0.69; O 2.64 0.11 1.01; In 2.64 0.41 -1.01; In 0.16 -1.89 -2.15; Ga -0.08 2.74 1.24; O 0.78 -1.71 2.46; O 1.60 2.61 0.54; O 1.78 -0.73 -2.53; O -1.59 2.79 0.12; O -0.89 1.84 -2.60; O -1.77 -2.76 0.79; O 0.81 -3.27 -0.69", "H's_wavenumbers_cm⁻¹": [1185, 974, 640], "formation_energy_eV": {"r²SCAN": 3.08, "HSE06": 3.06, "DD-PBE0": 3.4, "HISS": 3.67, "HSE06, relaxed": 3.12}, "of_which_the_images'_correction_in_r²SCAN_eV": 0.1, "a_lower_form_one_hop_away": {"hop": "from H on metal to a hydroxyl", "barrier_in_r²SCAN_eV": 1.01, "formation_energy_eV": {"r²SCAN": 3.06, "HSE06": 3.1, "DD-PBE0": 3.48, "HISS": 4.1, "HSE06, relaxed": 3.15}}, "to_add_for_a_free_energy_eV": {"for its O, against 0.2 bar of O₂": {"100 °C": -0.38}, "for its H, against 0.05 bar of H₂": {"100 °C": 0.29}, "note": "Those two gases can't be in equilibrium together. In H₂, water sets a far lower potential for O, which wasn't calculated."}}, {"charge": "0", "starting_structures": "5, of which 4 gave electrons to the conduction band and 1 trapped their charge elsewhere in the film", "no_form": "r²SCAN found none here, and the hybrids weren't tried."}, {"charge": "−1", "starting_structures": "72, of which 51 gave electrons to the conduction band, 1 trapped their charge elsewhere in the film and 3 went to another place or bonding", "hydrogen_is": "H on metal", "hydrogen": [{"nearest_O_Å": 2.393, "its_metals": "In at 1.98 Å (4 O), In at 2.01 Å (4 O), In at 2.12 Å (4 O)", "Bader_charge_e": -0.51}], "trapped_electrons": {"of_the_highest_filled_level": "In with 3 O has 21% (and gains 0.72 e), In with 4 O has 11% (and gains 0.48 e)", "closest_of_those_metals": "In–In at 2.69 Å, against 3.06 in the perfect film"}, "from_the_chosen_site_Å": 1.01, "film's_change": {"furthest_move": "O by 0.91 Å", "move_over_0.5_Å": "3 O", "bonds_broken": "4 In–O", "bonds_made": "2 In–O and 1 Ga–O"}, "atoms_within_3.5_Å_xyz": "H 0.00 0.00 0.00; In -0.37 -1.68 -0.98; In 1.99 0.29 0.10; In -1.88 0.74 0.66; O 1.57 -1.12 -1.42; O -2.43 -0.96 -0.60; O -1.61 1.77 -1.27; O 1.69 2.18 -0.84; O 1.99 0.14 2.20; In -1.04 -0.47 2.91; In 0.19 2.15 -2.29; O 0.23 -3.19 0.47; O 0.98 2.74 1.84", "H's_wavenumbers_cm⁻¹": [1242, 1014, 557], "trapped_electrons'_Kohn–Sham_level_eV": {"r²SCAN": -0.06, "HSE06": -0.66, "DD-PBE0": -1.37, "HISS": -1.21, "HSE06, relaxed": -0.73}, "formation_energy_eV": {"r²SCAN": 5.21, "HSE06": 4.82, "DD-PBE0": 4.52, "HISS": 4.91, "HSE06, relaxed": 4.78}, "of_which_the_images'_correction_in_r²SCAN_eV": 0.07, "to_add_for_a_free_energy_eV": {"for its O, against 0.2 bar of O₂": {"100 °C": -0.38}, "for its H, against 0.05 bar of H₂": {"100 °C": 0.29}, "note": "Those two gases can't be in equilibrium together. In H₂, water sets a far lower potential for O, which wasn't calculated."}}], "level_(+1/−1)_from_the_conduction_edge_eV": {"r²SCAN": 1.06, "HSE06": 0.88, "DD-PBE0": 0.56, "HISS": 0.62, "HSE06, relaxed": 0.83}, "that_level_with_the_lower_forms_one_hop_away_eV": {"r²SCAN": 1.08, "HSE06": 0.86, "DD-PBE0": 0.52, "HISS": 0.41, "HSE06, relaxed": 0.81}, "stable_charge_at_the_conduction_edge,_before_any_hop": {"r²SCAN": "+1", "HSE06": "+1", "DD-PBE0": "+1", "HISS": "+1", "HSE06, relaxed": "+1"}, "those_methods_agree_on_it": true, "notes": ["At charge −1, in r²SCAN, the highest filled level lies over the conduction edge or within 0.3 eV of it, so in a larger cell the band may take its electrons."], "note_on_the_runs": "A run of rough relaxations has up to four, with the time of all and the steps of the longest.", "run_times": ["rough r²SCAN relaxations of a search, in our DFT code, 13 runs (174 atoms): 54 to 357 s each on 8 vCPUs (AMD EPYC).", "relaxations with a learned potential, and not DFT, 2 runs (174 atoms): 5 to 7 s each on one shared H100.", "rough r²SCAN relaxations of a search, in our DFT code, 29 runs (174 atoms): 124 to 2,380 s each on 4 vCPUs (AMD EPYC, Intel Xeon).", "r²SCAN relaxation and single point, in our DFT code, 2 runs (174 atoms): 286 to 595 s each on 8 vCPUs (AMD EPYC, Intel Xeon).", "single points in HSE06, DD-PBE0, HISS, with the search for lower states, in our DFT code, 2 runs (174 atoms): 40 to 43 s each on one H200.", "HSE06 relaxation and single point, in our DFT code, 2 runs (174 atoms): 30 to 33 s each on one H200.", "r²SCAN force constants by finite differences, in our DFT code, 3 runs (174 atoms): 252 to 756 s each on 8 vCPUs (AMD EPYC, Intel Xeon).", "single points in HSE06, DD-PBE0, HISS, with the search for lower states, in our DFT code (174 atoms): 45 s on one H100.", "HSE06 relaxation and single point, in our DFT code (174 atoms): 26 s on one H100.", "the molecule O₂ in each method, in our DFT code (2 atoms): 58 s on one H200.", "the molecule H₂ in each method, in our DFT code (2 atoms): 136 s on one H200.", "rough r²SCAN relaxations of a search, in our DFT code (174 atoms): 11 s on one H200.", "r²SCAN relaxation and single point, in our DFT code (174 atoms): 15 s on one H200.", "single points in r²SCAN, HSE06, DD-PBE0, HISS, with the search for lower states, in our DFT code (174 atoms): 137 s on one H200.", "single points in HSE06, with the search for lower states, in our DFT code (174 atoms): 41 s on one H200."]}